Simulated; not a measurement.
{"formula": "Nb2VPt", "space_group": "P4_2/mmc", "property": "magnetic moments under pressure", "method": {"name": "r²SCAN, from cells of slightly less and more volume with the shape and atoms relaxed, at 0 K", "program": "dft", "known_error": "In our tests of r²SCAN on three strongly magnetic metals, the net moment's fall with pressure was within 12% of the measured one in two of them, but three times too small in YFe₂, and in 29 crystals whose d ln m/d ln V was 1 or more, another meta-GGA found no magnetic order in half, and typically differed by a factor of two in the rest."}, "notes": ["The values leave out spin–orbit coupling.", "The remaining notes are on the crystal's structure and ground state.", "r²SCAN can give a metal moments that are too large, or that the real one lacks, and can choose the wrong order."], "structure": {"cell": {"a": 5.089, "c": 5.068}, "sites": [["Nb", "4j", 0.2506, 0, 0], ["V", "2f", 0.5, 0.5, 0.25], ["Pt", "2c", 0, 0.5, 0]], "relaxed_in": "r²SCAN", "starting_structure": "a calculated one from the Open Quantum Materials Database"}, "values": {"log_moment_slope_with_log_volume": 2.0, "hydrostatic_bulk_modulus_GPa": 201}, "ground_state": {"method": "r²SCAN", "program": "dft", "energy_above_hull_meV_per_atom": 24, "magnetic_order": "antiferromagnetic"}, "notes_on_the_results": {"notes": ["With 2% less and more volume (steps of 0.02 in ln V), and the shape and atoms relaxed, in the same magnetic order, the pressure changes by +4.19 and −3.84 GPa, which is a bulk modulus of 201 GPa. Each 1% of volume changes a by 0.32% and c by 0.35%.", "The integral of the spin density's size, which is 0.55 μB per atom, changes by −4.07% when squeezed and by +3.93% when stretched, so d ln m/d ln V is 2.00."]}, "run_times": {"this_property": ["r²SCAN relaxation in a fixed cell, 5 runs (8 atoms, 686 k-points, spin-polarised): from 15 s (1 step) to 32 s (3 steps) on 16 vCPUs, summing to 1.9 min."]}}